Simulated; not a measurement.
{"material": "amorphous SiO₂/largely crystalline HfO₂ with an oxide layer of V, at 3.6×10¹⁴ cations/cm²", "family": "thinner and thicker dipole layers between amorphous silica and largely crystalline hafnia", "design": {"dopant": "V", "codopant": null, "share": 50, "cations": 4}, "added_cations_1e14_per_cm2": {"V": 3.63}, "method": "Learned potentials made this structure. NEP89 quenched the two films, and PET-MAD relaxed them, and then, with every mass set to 25 u, melted the middle of the stack at 5000 K, held it at 3200 K for 4.5 ps, cooled it to 1400 K in 9 ps and then to 100 K, and relaxed it. r²SCAN at 500 eV (PAW, Γ point, dipole correction) then relaxed it for up to 12 steps, towards 0.12 eV/Å. Atoms tagged 0 stayed where the potentials put them, and those tagged 2 moved as one body. The undoped stacks' and crystalline oxides' values were calculated beforehand in the DFT code, with the same PAW files. A threshold shift is the vacuum step of a blank, which is the same stack with a layer of HfO₂, less this stack's. The blank's layer has as many cations as this one. What HSE06 adds to the blank is taken from a blank with eight. No cell was tested for whether bonds still join the silica to the hafnia.", "check_against_measurements": "At this dose the method failed its check. With La, Al and Y, mean shifts from the blank were 0.165 V off, where predicting no shift gives 0.166, though the three came out in the measured order. From the stack with no layer, which wasn't the check's zero, they were 0.05 V off. The measured values were interpolated or scaled from other doses, and the other elements and quantities are unchecked at this one. No measured shift was compared for V.", "limits": "There is no silicon channel, gate metal or fixed charge, and the layer was put at the interface by hand. The potentials have no explicit long-range electrostatics. PET-MAD's energies favour large dipoles more than r²SCAN's do, so it probably exaggerates differences between layers. The slab's free faces can set its gap. The melt's height is fixed by an assumed volume for each oxide, which the added thickness mostly repeats.", "note": "This is one small glass. Its step scatters from glass to glass by 0.6 to 1.2 V, depending on the layer, so only the mean of many is a prediction. A state's shares are as the DFT code divides it among the atoms, and another division would give other shares.", "zero_of_the_shifts": "The blank only adds HfO₂ to HfO₂, which should shift nothing, yet its vacuum step lies 0.21 ± 0.05 V from that of the stack with no layer, for an unknown cause. So the zero of these shifts is unsure by about that much, and those from the blank were mostly more negative than the measured ones. This layer's mean shift is negative from the blank and positive from the stack with no layer, so the calculation doesn't show which way it moves a threshold.", "threshold_shift_of_all_cells_V": {"mean": -0.183, "standard_error": 0.064, "cells": 127, "mean_from_the_stack_with_no_layer": 0.032}, "r2SCAN": {"vacuum_step_hafnia_less_silica_eV": -1.281, "slab_gap_eV": 2.222, "highest_filled_state_shares": {"O": 0.95, "Si": 0.0, "Hf": 0.05, "V": 0.0}, "lowest_empty_state_shares": {"O": 0.23, "Si": 0.02, "Hf": 0.01, "V": 0.75}, "threshold_shift_V": -0.147, "largest_force_left_eV_per_angstrom": 0.114, "dopants": {"V": {"effective_coordination_number": 3.62, "oxygen_bond_angstrom": 1.723, "share_of_its_oxygens_on_Si": 0.31, "share_of_its_oxygens_on_Hf": 0.62}}, "Si_O_Si_bridges": 44, "oxygens_on_one_Si": 8, "O_O_bonds": 0}, "structure_from_the_learned_potentials": {"cell_angstrom": [10.5, 10.5, 28.0], "elements": "O O O O O Si Si O O O O O O O Si O O Si O O O Si Si Si Si O O Si O O O Si O Si O O O O O O O Si O O O Si O Si O O Si Si O O Si O Si O O Si Si O O O Si O Si O O Si O Si O O O O Hf Hf O Hf Hf O O O O O O O O Hf O O Hf Hf O Hf O Hf Hf O O O Hf O Hf Hf O Hf O Hf O O O O Hf O Hf Hf O Hf O Hf O Hf O O O O O O O O O O O O O O O Hf Hf Hf O O O V V V O O O O O O O O O V", "tags": "00010000110000011110000101110100111110010010011010111110110100111001111021121221221111122221212221111121122211212212122211121112221211222121211211111111111111", "positions_angstrom": [[8.595, 2.858, 5.098], [7.49, 2.323, 7.408], [4.572, 2.184, 7.692], [3.205, 7.789, 14.897], [8.938, 7.068, 8.349], [7.246, 3.088, 5.999], [4.482, 1.883, 6.103], [7.182, 4.684, 6.281], [0.02, 4.126, 11.656], [5.982, 3.522, 9.701], [0.291, 10.341, 7.762], [3.583, 8.041, 5.646], [9.866, 8.601, 6.056], [5.073, 6.066, 6.21], [10.054, 2.414, 5.7], [0.891, 7.873, 11.678], [3.64, 4.462, 9.332], [4.514, 3.074, 9.112], [7.207, 3.416, 12.097], [5.875, 2.416, 5.419], [7.478, 7.368, 6.248], [3.532, 6.531, 6.25], [8.811, 2.454, 8.33], [3.722, 0.518, 10.798], [6.568, 6.095, 6.784], [9.196, 3.832, 9.321], [2.435, 10.329, 10.062], [4.677, 6.247, 12.724], [2.935, 6.519, 7.77], [7.432, 5.556, 10.59], [10.207, 0.818, 5.362], [3.209, 9.513, 6.233], [5.17, 5.017, 11.811], [6.83, 10.267, 13.694], [7.766, 9.437, 14.689], [3.089, 6.572, 12.53], [8.99, 1.15, 9.261], [2.65, 5.409, 5.436], [6.499, 6.269, 8.405], [4.051, 1.903, 10.1], [4.184, 0.282, 5.858], [2.167, 3.931, 5.977], [1.07, 5.343, 9.621], [8.343, 9.506, 7.875], [10.048, 2.59, 7.31], [7.621, 6.758, 9.483], [1.355, 5.018, 14.367], [9.527, 10.202, 8.772], [9.629, 6.469, 10.504], [0.786, 3.398, 5.274], [6.438, 4.36, 11.024], [2.49, 7.953, 11.919], [9.7, 9.253, 10.097], [3.21, 7.97, 10.416], [0.036, 7.865, 10.299], [2.064, 4.099, 7.612], [2.497, 8.903, 9.254], [3.225, 1.126, 12.248], [1.741, 9.798, 5.638], [10.134, 4.838, 10.261], [8.673, 8.107, 7.08], [3.147, 9.31, 7.836], [1.105, 8.065, 9.061], [4.955, 9.94, 10.848], [6.077, 8.812, 11.33], [3.262, 2.797, 5.572], [2.335, 5.307, 8.682], [6.965, 8.108, 10.153], [7.116, 1.358, 13.726], [7.509, 2.918, 13.619], [7.098, 9.697, 12.204], [0.245, 10.005, 6.172], [3.988, 2.749, 22.836], [6.546, 3.753, 14.667], [1.476, 1.043, 17.854], [1.546, 2.748, 22.896], [9.692, 0.922, 18.612], [2.695, 4.498, 22.47], [9.196, 7.998, 20.882], [2.927, 0.237, 18.979], [0.107, 6.247, 21.372], [9.236, 9.753, 22.832], [7.968, 2.239, 18.736], [9.05, 3.202, 14.024], [0.602, 0.414, 12.736], [1.702, 2.167, 14.312], [7.903, 10.133, 18.869], [9.236, 2.752, 22.834], [6.794, 2.75, 22.889], [2.694, 0.998, 22.47], [6.475, 1.0, 21.071], [9.348, 8.152, 17.511], [7.941, 4.5, 22.463], [2.458, 2.041, 16.361], [1.546, 9.746, 22.895], [0.109, 2.75, 21.366], [9.198, 1.006, 20.878], [7.945, 9.666, 16.612], [0.782, 7.854, 18.188], [4.941, 6.218, 19.289], [9.347, 4.624, 17.848], [5.04, 9.898, 19.227], [2.695, 7.997, 22.472], [5.244, 9.935, 14.044], [4.683, 7.935, 18.235], [5.357, 6.25, 21.362], [6.471, 4.5, 21.072], [7.942, 7.999, 22.464], [2.711, 9.254, 12.892], [2.757, 5.856, 15.541], [3.948, 1.0, 20.884], [2.702, 8.8, 18.428], [6.795, 6.25, 22.887], [3.988, 9.752, 22.841], [8.124, 7.959, 19.069], [3.946, 8.004, 20.885], [4.23, 4.548, 18.359], [7.944, 1.0, 22.461], [1.223, 0.999, 21.08], [0.11, 9.748, 21.365], [0.257, 6.345, 19.263], [7.669, 4.286, 18.832], [9.439, 0.426, 16.769], [5.357, 2.75, 21.363], [5.436, 2.966, 19.214], [1.477, 6.727, 16.739], [0.133, 2.785, 19.224], [1.221, 4.5, 21.084], [1.548, 6.247, 22.902], [3.991, 6.25, 22.838], [7.611, 6.155, 19.415], [6.796, 9.751, 22.89], [5.454, 7.616, 12.284], [3.962, 1.326, 17.702], [9.192, 4.506, 20.879], [3.944, 4.504, 20.882], [9.236, 6.249, 22.843], [6.572, 0.603, 16.719], [1.223, 7.994, 21.083], [0.406, 3.583, 13.531], [5.357, 9.751, 21.366], [6.236, 1.065, 18.526], [3.475, 3.851, 16.388], [6.473, 8.001, 21.073], [2.683, 0.135, 15.199], [3.906, 9.306, 15.022], [6.03, 5.146, 15.608], [2.048, 0.496, 13.364], [6.613, 8.189, 17.728], [0.207, 9.724, 19.28], [7.16, 6.208, 15.431], [6.247, 4.514, 17.324], [4.539, 9.187, 16.522], [2.213, 4.564, 18.583], [0.853, 3.344, 16.748], [4.319, 6.242, 16.933], [4.709, 5.736, 14.306], [0.523, 4.161, 18.19]]}, "structure_after_r2SCAN": {"cell_angstrom": [10.5, 10.5, 28.0], "elements": "O O O O O Si Si O O O O O O O Si O O Si O O O Si Si Si Si O O Si O O O Si O Si O O O O O O O Si O O O Si O Si O O Si Si O O Si O Si O O Si Si O O O Si O Si O O Si O Si O O O O Hf Hf O Hf Hf O O O O O O O O Hf O O Hf Hf O Hf O Hf Hf O O O Hf O Hf Hf O Hf O Hf O O O O Hf O Hf Hf O Hf O Hf O Hf O O O O O O O O O O O O O O O Hf Hf Hf O O O V V V O O O O O O O O O V", "tags": "00010000110000011110000101110100111110010010011010111110110100111001111021121221221111122221212221111121122211212212122211121112221211222121211211111111111111", "positions_angstrom": [[8.595, 2.858, 5.098], [7.49, 2.323, 7.408], [4.572, 2.184, 7.692], [3.214, 7.715, 14.803], [8.938, 7.068, 8.349], [7.246, 3.088, 5.999], [4.482, 1.883, 6.103], [7.182, 4.684, 6.281], [0.012, 4.094, 11.626], [5.993, 3.488, 9.67], [0.291, 10.341, 7.762], [3.583, 8.041, 5.646], [9.866, 8.601, 6.056], [5.073, 6.066, 6.21], [10.054, 2.414, 5.7], [0.889, 7.837, 11.646], [3.647, 4.467, 9.321], [4.511, 3.075, 9.1], [7.213, 3.402, 12.063], [5.875, 2.416, 5.419], [7.478, 7.368, 6.248], [3.532, 6.531, 6.25], [8.811, 2.454, 8.33], [3.735, 0.497, 10.736], [6.568, 6.095, 6.784], [9.189, 3.836, 9.3], [2.416, 10.321, 10.047], [4.695, 6.231, 12.63], [2.935, 6.519, 7.77], [7.452, 5.527, 10.564], [10.207, 0.818, 5.362], [3.209, 9.513, 6.233], [5.164, 5.001, 11.714], [6.834, 10.261, 13.596], [7.806, 9.398, 14.528], [3.098, 6.528, 12.453], [8.993, 1.15, 9.257], [2.65, 5.409, 5.436], [6.499, 6.269, 8.405], [4.014, 1.908, 10.073], [4.184, 0.282, 5.858], [2.167, 3.931, 5.977], [1.068, 5.344, 9.617], [8.343, 9.506, 7.875], [10.048, 2.59, 7.31], [7.641, 6.737, 9.472], [1.394, 4.935, 14.275], [9.527, 10.202, 8.772], [9.618, 6.459, 10.485], [0.786, 3.398, 5.274], [6.45, 4.336, 10.984], [2.486, 7.917, 11.874], [9.705, 9.256, 10.096], [3.195, 7.951, 10.371], [0.023, 7.856, 10.278], [2.064, 4.099, 7.612], [2.474, 8.898, 9.236], [3.321, 1.064, 12.224], [1.741, 9.798, 5.638], [10.13, 4.83, 10.245], [8.673, 8.107, 7.08], [3.147, 9.31, 7.836], [1.083, 8.062, 9.032], [4.95, 9.904, 10.722], [6.081, 8.807, 11.248], [3.262, 2.797, 5.572], [2.335, 5.307, 8.682], [7.0, 8.098, 10.112], [7.086, 1.352, 13.68], [7.497, 2.91, 13.591], [7.083, 9.742, 12.088], [0.245, 10.005, 6.172], [4.05, 2.67, 22.676], [6.546, 3.761, 14.623], [1.552, 0.996, 17.745], [1.608, 2.67, 22.736], [9.759, 0.858, 18.455], [2.758, 4.419, 22.311], [9.258, 7.919, 20.722], [3.016, 0.163, 18.828], [0.169, 6.168, 21.212], [9.299, 9.674, 22.672], [8.024, 2.187, 18.572], [9.05, 3.157, 13.99], [0.658, 0.444, 12.559], [1.742, 2.104, 14.218], [7.977, 10.068, 18.706], [9.298, 2.673, 22.674], [6.857, 2.671, 22.729], [2.757, 0.919, 22.31], [6.538, 0.921, 20.911], [9.433, 8.073, 17.339], [8.004, 4.42, 22.303], [2.542, 1.961, 16.238], [1.608, 9.667, 22.735], [0.171, 2.671, 21.206], [9.26, 0.927, 20.718], [8.026, 9.589, 16.446], [0.864, 7.781, 18.036], [4.978, 6.149, 19.129], [9.48, 4.643, 17.636], [5.114, 9.812, 19.071], [2.757, 7.918, 22.312], [5.258, 9.888, 13.934], [4.764, 7.871, 18.083], [5.419, 6.171, 21.202], [6.534, 4.421, 20.912], [8.004, 7.92, 22.304], [2.717, 9.202, 12.856], [2.839, 5.753, 15.395], [4.01, 0.921, 20.724], [2.775, 8.735, 18.272], [6.858, 6.172, 22.728], [4.051, 9.673, 22.682], [8.215, 7.892, 18.904], [4.009, 7.925, 20.725], [4.348, 4.442, 18.243], [8.007, 0.921, 22.302], [1.286, 0.92, 20.92], [0.173, 9.668, 21.205], [0.34, 6.281, 19.114], [7.886, 4.261, 18.675], [9.515, 0.36, 16.614], [5.42, 2.671, 21.203], [5.414, 2.826, 19.073], [1.612, 6.604, 16.656], [0.18, 2.74, 19.059], [1.284, 4.422, 20.925], [1.61, 6.168, 22.742], [4.053, 6.171, 22.678], [7.658, 6.103, 19.29], [6.858, 9.672, 22.73], [5.461, 7.608, 12.201], [4.037, 1.205, 17.524], [9.255, 4.427, 20.719], [4.006, 4.425, 20.722], [9.299, 6.17, 22.683], [6.653, 0.515, 16.565], [1.286, 7.915, 20.923], [0.406, 3.511, 13.481], [5.419, 9.672, 21.206], [6.322, 0.992, 18.366], [3.568, 3.771, 16.277], [6.535, 7.922, 20.913], [2.717, 0.068, 15.107], [3.923, 9.235, 14.899], [6.045, 5.168, 15.581], [2.074, 0.461, 13.266], [6.692, 8.122, 17.59], [0.25, 9.638, 19.12], [7.171, 6.233, 15.393], [6.359, 4.454, 17.265], [4.611, 9.097, 16.378], [2.297, 4.472, 18.451], [0.937, 3.284, 16.592], [4.492, 6.133, 16.731], [4.762, 5.714, 14.192], [0.636, 4.106, 18.029]]}, "run_times": ["melt and quench of 2 cells with the learned potential PET-MAD, 64 runs (158 atoms): 4,164 to 5,514 s each on 4 vCPUs (AMD EPYC).", "r²SCAN relaxation, 128 runs (158 atoms): 107 to 878 s each on 16 vCPUs (AMD EPYC, Intel Xeon).", "HSE06 single point, 4 runs (158 atoms): 490 to 1,251 s each on 16 vCPUs (AMD EPYC, Intel Xeon)."]}